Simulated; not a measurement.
{"formula": "Ca2HfZrO6", "space_group": "P2_1/c", "property": "point defect", "of": {"defect": "Ca vacancy"}, "method": {"name": "DD-RSH-CAM supercell at one k-point, with the atoms held where r²SCAN left them after a search in PBEsol, and corrected for its size", "program": "VASP 6.6.1, with our DFT code for the band gap and the permittivities, and pydefect 0.10.1 for the correction"}, "notes": ["Charges from +4 to −2 were calculated, in a supercell of 80 atoms whose images lie 11.1 Å apart. There, at one mean-value k-point, away from Γ, VASP relaxed 60 defect structures with PBEsol, and then, with r²SCAN, the best at each charge that the defect held. A relaxation stops, often at its first step in the second functional, once it is predicted to gain under 4 meV more in the first or 8 meV in the second, and that gain is counted. One that runs out of steps may have up to 50 meV left. The size correction (after Kumagai and Oba) uses a static permittivity of 27 to 45 by axis.", "At a charge of 0 or above, the vacancy's holes can bond the anions around it in many ways. So further starting structures brought those anions together, or moved one towards the empty site. The most promising new structures, if any, were also relaxed in r²SCAN, and count where it finds them clearly lower. A still lower one isn't ruled out.", "Only the nearest neighbours are listed, so longer bonds may be left out.", "The remaining notes are on the crystal's structure and ground state.", "The gap in r²SCAN is typically 20 to 30% too narrow, by our tests."], "caution": "Some of these results are doubtful; see the notes after them.", "structure": {"cell": {"a": 5.567, "b": 5.753, "c": 9.737, "beta": 124.85}, "sites": [["Ca", "4e", 0.2367, 0.051, 0.7501], ["Hf", "2a", 0, 0, 0], ["Zr", "2d", 0.5, 0, 0.5], ["O", "4e", 0.1407, 0.2016, 0.4436], ["O", "4e", 0.2449, 0.6998, 0.444], ["O", "4e", 0.3549, 0.0401, 0.2489]], "relaxed_in": "r²SCAN", "starting_structure": "a calculated one from the Alexandria database"}, "values": {"host_band_gap_eV": 7.25, "stable_charges": [4, 3, 2, -1, -2], "further_charges_may_be_stable": true, "transition_levels": [{"charges": "+4/+3", "above_valence_band_eV": 1.1, "below_conduction_band_eV": 6.15}, {"charges": "+3/+2", "above_valence_band_eV": 1.24, "below_conduction_band_eV": 6.01}, {"charges": "+2/-1", "above_valence_band_eV": 2.08, "below_conduction_band_eV": 5.17}, {"charges": "-1/-2", "above_valence_band_eV": 2.18, "below_conduction_band_eV": 5.07}]}, "ground_state": {"method": "r²SCAN", "program": "our DFT code", "energy_above_hull_meV_per_atom": 0, "magnetic_order": "none"}, "notes_on_the_results": {"notes": ["VASP then ran DD-RSH-CAM on eight of the defect's structures and on the perfect cell, with the atoms held. Those are the states that were stable in r²SCAN or might become so, and the hybrid hasn't tested any other charge. The valence-band top is the perfect cell's highest level, moved by r²SCAN's step from its k-point to the true top, and the gap of 7.3 eV is DD-RSH-CAM's by our DFT code. These values leave out spin–orbit coupling, which narrows the ground state's gap by 0.03 eV. DD-RSH-CAM's share of exact exchange falls from 100% at short range to 24% at long range, which is the inverse of the crystal's electronic permittivity, and is half way between at 0.3 Å. Where a band edge is made of d levels whose shell isn't full, DD-RSH-CAM's gap can be far too wide: by 1 to 3 eV in the monoxides from MnO to NiO (Liu et al., 2020, J. Phys.: Condens. Matter 32, 015502). In our tests it is 0.7 eV too wide in TiO₂, whose shell is empty, and in LiCoO₂, whose cobalt has no moment, it is 6.5 eV where HSE06 gives 4.2.", "A hybrid can put a charge's structures and spins in another order than r²SCAN does, and tends to favour bonds between anions. So any other one that r²SCAN had relaxed was to be repeated too, if by r²SCAN's differences of energy it would come within 0.2 eV of being stable in DD-RSH-CAM, or within 0.8 eV where it has more such bonds than r²SCAN's choice. None came so near.", "As the Fermi level rises through the gap, the defect's charge goes from +4 to +3, then +2, then −1, then −2. (+4/+3) lies 1.10 eV above the valence-band top and 6.15 eV below the conduction-band bottom. (+3/+2) lies 1.24 eV above the valence-band top and 6.01 eV below the conduction-band bottom. (+2/−1) lies 2.08 eV above the valence-band top and 5.17 eV below the conduction-band bottom. It takes more than one electron at once (negative U), and there the charge +1 lies 0.01 eV higher and 0 lies 0.27 eV higher. (−1/−2) lies 2.18 eV above the valence-band top and 5.07 eV below the conduction-band bottom.", "At a charge of −2, its 6 nearest O (at first 2.33 to 2.65 Å away) move about 0.2 Å outwards. At a charge of −1, with one unpaired electron and 80% of the atoms' spin on one O, its 6 nearest O (at first 2.33 to 2.65 Å away) move about 0.15 Å outwards. At a charge of +2, one O atom nearby moves 2.8 Å, into the empty site, and then has 2 O at 1.47 Å. At a charge of +3, with one unpaired electron and 56% of the atoms' spin on one O, one O atom nearby moves 2.8 Å, into the empty site, and then has 2 O at 1.37 Å. At a charge of +4, one O atom nearby moves 2.8 Å, into the empty site, and then has 2 O at 1.47 Å, and 5 atoms have between them formed 3 O–O bonds of 1.47 to 1.52 Å.", "At a charge of +3, DD-RSH-CAM leaves a force of 2.9 eV/Å, net of any in the perfect cell, on an atom, so that state might gain up to some tenths of an eV by relaxing. With self-interaction taken out, the study in r²SCAN traps a hole 1.30 eV from the valence-band top, at a charge of −1. Methods can differ by half an eV or more on such a carrier, even on one structure.", "Where this defect's charge is +4, +3 or +2, an atom has left its site, or a carrier lies some way off, so the defect has no clear centre. The size correction's point charge is then put at whichever of several places, among the defect's parts, makes the correction largest. One point charge describes so extended a defect only roughly, so those energies and their levels are less sure.", "The charge +3 is stable by only 0.07 eV, which is within this method's error, so it may not be stable at all. In the study in r²SCAN, the last hole at a charge of +4 and +3 is bound hardly more deeply, if at all, than one that traps itself in the perfect crystal, which gains 0.66 eV with its self-interaction avoided. So it may belong or pass to the host, and those charges may not be stable."], "on_the_method": {"known_error": "This sort of defect wasn't checked systematically, but donors' levels deeper than 0.1 eV were 0.4 eV from measured ones on average, and anion vacancies' 0.2 eV."}}, "run_times": {"this_property": ["Our DFT code, r²SCAN DFPT permittivity and Born charges with their ground state (20 atoms, 36 k-points, further k-points of its own for the field's response): 23 s on 16 vCPUs (AMD EPYC).", "Our DFT code, RPA@r²SCAN dielectric matrix at one q-point with its ground state (20 atoms, 2 k-points, 1,067 empty bands, 150 eV screening cutoff): 37 s on 16 vCPUs (Intel Xeon).", "Our DFT code, DD-RSH-CAM single point (20 atoms, 24 k-points): 65 s on 16 vCPUs (Intel Xeon).", "Our DFT code, DD-RSH-CAM's screened stand-in single point with band energies (20 atoms, 24 k-points, bands at 3 k-points): 2.8 min on 16 vCPUs (Intel Xeon).", "Our DFT code, r²SCAN single point (20 atoms, 36 k-points): 16 s on 4 vCPUs (Intel Xeon).", "Our DFT code, HSE06 single point with band energies (20 atoms, 24 k-points, bands at 3 k-points): 71 s on 16 vCPUs (AMD EPYC).", "Our DFT code, r²SCAN single point with band energies (20 atoms, 72 k-points, bands at 4 k-points): 28 s on 4 vCPUs (Intel Xeon).", "Our DFT code, r²SCAN DFPT Γ-point phonons, permittivity and Born charges with their ground state (20 atoms, 36 k-points, further k-points of its own for the field's response): 61 s on 16 vCPUs (AMD EPYC).", "pydefect, finite-size charge corrections, 69 runs: 1 to 4 s each on 4 vCPUs (AMD EPYC), summing to 2.5 min.", "Its runs, timed or not, include those on the perfect crystal, and the semilocal search for the defect's structures."]}}